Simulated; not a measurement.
{"formula": "Ta2FeRu5B2", "space_group": "P4/mbm", "property": "relaxed structure and formation energy", "method": {"name": "r²SCAN", "program": "dft", "known_error": "On magnetic metals in our tests, it missed measured formation enthalpies by 0.08 eV per atom and volumes by 2% on average. Its competing phases and elements may have used any of our builds. Put on one zero, their energies agreed within 0.13 meV per atom in nine of ten, but about one magnetic run in fifty ended in another state."}, "notes": ["A learned potential took the relaxation's first steps, and DFT finished it. No distortion of lower symmetry was looked for, except any that an order of spins or orbitals brings, so the crystal may be unstable against one.", "The values with spin–orbit coupling rest on a further run, with no atom moved and the spins started along c. All the others leave it out.", "The hull is built from a list of measured and predicted phases of these elements, in the same method. Most of those were relaxed by a learned potential and then loosely by DFT, which in a few left the potential's cell as it was.", "In our tests the cohesive energies of 22 transition metals missed by 0.4 eV per atom on average, and a compound carries its elements' errors in proportion.", "The states at the Fermi level are averaged over about 0.1 eV.", "A label such as Ru1 counts that element's sites, in the structure's order.", "Our list of phases has no other structure of this formula, so none was compared.", "r²SCAN puts the magnetic metals Cr, Fe and Co too low in energy beside many of their compounds, so one that has been made can seem unstable, most of all where that element is among its competing phases. In our tests, the formation energies of CoSb, Co₂P, Zr₂Co, HfCo₂, FeGe, FeSi and Cr₃Si lay about 0.1 to 0.2 eV per atom above measured ones, but those of Pt's alloys with Cr or Fe (CrPt₃, FePt, FePt₃ and Fe₃Pt) lay about as far below.", "r²SCAN can give a metal moments that are too large, or that the real one lacks, and can choose the wrong order."], "structure": {"cell": {"a": 9.202, "c": 2.99}, "sites": [["Ta", "4g", 0.1767, 0.6767, 0], ["Fe", "2a", 0, 0, 0], ["Ru", "2c", 0, 0.5, 0.5], ["Ru", "8j", 0.0716, 0.2139, 0.5], ["B", "4g", 0.375, 0.875, 0]], "relaxed_in": "r²SCAN", "before_relaxation": {"source": "a calculated one from the Alexandria database", "space_group": "P4/mbm", "cell": {"a": 9.28, "c": 2.999}, "sites": [["Ta", "4g", 0.1774, 0.6774, 0], ["Fe", "2a", 0, 0, 0], ["Ru", "2c", 0, 0.5, 0.5], ["Ru", "8j", 0.0709, 0.2139, 0.5], ["B", "4g", 0.3752, 0.8752, 0]]}}, "values": {"formation_energy_eV_per_atom": -0.49, "energy_above_hull_meV_per_atom": 0, "cohesive_energy_eV_per_atom": 6.93, "band_gap_eV": 0.0, "states_at_fermi_level_per_eV_per_atom": 0.33, "unenhanced_sommerfeld_coefficient_mJ_per_K2_per_mol_of_atoms": 0.78, "density_g_per_cm3": 12.39, "volume_Å3_per_atom": 12.66, "magnetic_order": "antiferromagnetic", "kind_of_order_is_decided_in_this_method": true, "net_moment_μB_per_formula_unit": 0.0, "formation_energy_with_spin_orbit_eV_per_atom": -0.491, "band_gap_with_spin_orbit_eV": 0.0, "states_at_fermi_level_with_spin_orbit_per_eV_per_atom": 0.33, "dimensions_of_bonding": 3, "is_polar": false, "nearest_neighbours_Å": {"Ru–B": 2.16, "Fe–Ru": 2.56, "Ta–B": 2.58}, "neighbours": {"Ta": "3 B (1 at 2.58 and 2 at 2.82 Å), 10 Ru (2 at 2.74, 4 at 2.78 and 4 at 2.91 Å) and 2 Ta at 2.99 Å", "Fe": "8 Ru at 2.56 Å [cube]", "Ru1": "4 B at 2.21 Å, 6 Ru (4 at 2.71 and 2 at 2.99 Å) and 4 Ta at 2.74 Å", "Ru2": "2 B at 2.16 Å (88° apart), 2 Fe at 2.56 Å, 6 Ru at 2.71 to 2.99 Å and 4 Ta (2 at 2.78 and 2 at 2.91 Å)", "B": "6 Ru (4 at 2.16 and 2 at 2.21 Å) and 3 Ta (1 at 2.58 and 2 at 2.82 Å)"}, "shortest_distances_of_other_pairs_Å": {"Fe–Fe": 2.99, "Ta–Fe": 3.39}, "lowest_mixture_of_other_formulas": [{"formula": "Ta3Ru5B2", "space_group": "P4/mbm", "share_of_atoms": 0.667, "formation_energy_eV_per_atom": -0.583, "structure_is_from": "the Materials Project"}, {"formula": "Fe2B", "space_group": "I4/mcm", "share_of_atoms": 0.15, "formation_energy_eV_per_atom": -0.243, "structure_is_from": "the Materials Project"}, {"formula": "Ru", "share_of_atoms": 0.15}, {"formula": "RuB", "space_group": "P-6m2", "share_of_atoms": 0.033, "formation_energy_eV_per_atom": -0.356, "structure_is_by_analogy": true}], "energy_above_that_mixture_meV_per_atom": -53}, "notes_on_the_results": {"notes": ["The formation energy is relative to bcc Ta, ferromagnetic bcc Fe, hcp Ru and α-rhombohedral B.", "The relaxed crystal is itself among the listed phases, one from Alexandria."]}, "run_times": {"relaxation_and_ground_state": ["The learned potential PET-OMat, first guess at the structure, which DFT may not use (20 atoms): 7 s on 4 vCPUs (AMD EPYC).", "r²SCAN single point, 2 runs (20 atoms): 16 s (162 k-points, light settings) and 22 s (40 k-points, spin-polarised) on 4 vCPUs (Intel Xeon).", "r²SCAN single point, 14 runs (spin-polarised): from 8 s (20 atoms, 162 k-points, light settings) to 62 s (80 atoms, 54 k-points, light settings) on 16 vCPUs, summing to 6.0 min.", "r²SCAN relaxation, 2 runs (20 atoms, spin-polarised, 4 steps): 20 s (144 k-points) and 28 s (352 k-points) on 16 vCPUs.", "r²SCAN single point with band energies (20 atoms, 352 k-points, bands at 132 k-points, spin-polarised): 39 s on 16 vCPUs (AMD EPYC).", "r²SCAN single point with density of states (20 atoms, 108 k-points, 864-point k-mesh for the density of states, spin-polarised): 26 s on 16 vCPUs (AMD EPYC).", "r²SCAN+SOC single point with density of states (20 atoms, 108 k-points, 864-point k-mesh for the density of states): 78 s on 16 vCPUs (Intel Xeon).", "Together these used 2.5 vCPU-hours."]}}